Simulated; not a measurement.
{"title": "Sb dissolved in orthorhombic MoN", "series": ["Guests in orthorhombic MoN, between the sites", "Guests in orthorhombic MoN, on the Mo site", "Guests in orthorhombic MoN, on the N site", "Sb in conducting nitrides, between the sites", "Sb in conducting nitrides, on a metal's site", "Sb in conducting nitrides, on a non-metal's site"], "method": "Plane-wave PAW DFT in our DFT code, in a neutral periodic cell of the ideal crystal, of fixed size, at 0 K, with no zero-point energy or spin–orbit coupling. The learned potentials PET-MAD-S 1.6 and PET-OMat-S 1.0 proposed starting structures, and give none of the values. r²SCAN relaxed them with quicker settings: a 2×2×2 k-mesh, a smearing of 0.2 eV, coarser grids, larger cores for a host's late metals, and plane waves that fade out around 390 eV. r²SCAN's energies are single points at those structures, on a 7×7×6 mesh (interpolated from a coarser one) with that cutoff at 510 eV and a search for lower electronic and magnetic states, and are extrapolated from a smearing of 0.1 eV to none. PBEsol, RPBE and optB86b-vdW gave single points on the coarse mesh, with spin only where r²SCAN has moments and with those structures stretched to each one's own lattice, and take r²SCAN's correction for the mesh. As a second code, VASP repeated r²SCAN's single points on the coarse mesh, at 600 eV and with its own PAW datasets, and takes the same correction. It's left out where its run seems to have lost the guest's moment, or didn't converge.", "definitions": "A solution energy is that of putting one guest atom in the crystal, and is positive where that costs energy. The guest comes from rhombohedral Sb. A removed host atom goes to a reservoir at either of two limits. Each is where the host meets that pure element (body-centred cubic Mo; N₂ gas) or, if that comes first, where the other element's vacancies cost nothing. Each method has its own limits, which are named as in r²SCAN. These are outer bounds, which ignore antisites, the host's other compounds and any that the guest would form. A relaxation volume is by how much the defect would swell the crystal at a fixed shape (which the bulk modulus also assumes), from the cell's pressure. The strain energy is roughly what that swelling would take off the solution energy, and hasn't been taken off. A route's highest saddle includes the making of any vacancy, and so is its activation energy in equilibrium, along its easiest direction. Routes and sites that aren't listed aren't compared, and may be lower.", "known_errors": "These solution energies haven't been checked against measurements. Interstitials' barriers in compounds haven't been checked against measurements. In compounds, activation energies were on average 51% off the measured ones, and 9 of 10 were too high. That misses our mark for the values. In tests, a final mesh 1.6 times as dense moved 9 solution energies by 0.03 eV on average (0.9% of their size, and 0.06 eV at most). Cells of twice the size moved 15 solution energies by 0.05 eV on average (1.4% of their size, and 0.19 eV at most). VASP in our DFT code's place moved 9 solution energies by 0.01 eV on average (0.3% of their size, and 0.03 eV at most).", "doubts": ["Some of these results are doubtful; see the notes after them."], "host": {"name": "orthorhombic MoN", "structure": "MnP type, a distortion of the NiAs stacking, as a model of the hexagonal δ phase, which is unstable at 0 K in r²SCAN", "space_group": "Pnma (62)", "r²SCAN lattice constants, Å": [5.619, 2.854, 5.016], "r²SCAN bulk modulus, GPa": 355, "supercell": "96 sites, at least 10.24 Å from their images", "formation energy, eV per atom": {"r²SCAN": -0.51, "PBEsol": -0.61, "RPBE": -0.22, "optB86b-vdW": -0.59, "r²SCAN in VASP": -0.52}, "r²SCAN mean Bader charges, e": {"Mo": 1.48, "N": -1.48}, "r²SCAN chemical potentials, in eV from the pure elements'": {"Mo-rich": {"Mo": 0.0, "N": -1.03}, "N-rich": {"Mo": -1.03, "N": 0.0}}}, "sites": {"on the Mo site": {"solution energy, eV": {"against pure Mo": {"r²SCAN": 5.44, "PBEsol": 5.05, "RPBE": 4.89, "optB86b-vdW": 5.08}, "Mo-rich": {"r²SCAN": 5.44, "PBEsol": 5.05, "RPBE": 4.89, "optB86b-vdW": 5.08}, "N-rich": {"r²SCAN": 4.41, "PBEsol": 3.98, "RPBE": 4.45, "optB86b-vdW": 4.01}}, "agreement": "r²SCAN, PBEsol, RPBE and optB86b-vdW put its value against pure Mo from 4.89 to 5.44 eV, a spread of 10% of r²SCAN's value.", "in r²SCAN": {"guest's nearest atoms' distances, Å": {"N": [2.26, 2.29, 2.32, 2.33, 2.35, 2.35], "Mo": [2.75, 2.75, 2.87, 2.87, 2.94]}, "guest's Bader charge, e": 1.49, "guest's Bader volume, Å³": 12.9, "guest's moment, μB": 0.0, "relaxation volume, Å³": 7.7, "those distances in the perfect crystal, Å": {"N": [2.15, 2.18, 2.18, 2.18, 2.18, 2.22], "Mo": [2.65, 2.65]}, "guest's distance from the site, Å": 0.04, "largest move of a host atom, Å": 0.23, "strain energy of the fixed cell, eV": 0.07, "atoms around the guest (x y z from it, Å)": "N 1.37 -1.45 -1.06; N 1.42 1.48 -1.02; N -1.59 1.51 0.75; N -1.65 -1.48 0.71; N 1.74 0.00 1.57; N -1.36 0.03 -1.92; Mo 0.02 -1.50 2.31; Mo 0.03 1.52 2.30; Mo -2.85 0.08 -0.32; Mo 2.85 -0.05 -0.32; Mo 0.02 -2.94 -0.04; Mo 0.01 2.97 -0.04; Mo 0.05 -1.48 -2.85; Mo 0.04 1.53 -2.83; N -1.27 0.01 3.21"}}, "on the N site": {"solution energy, eV": {"against pure N": {"r²SCAN": 9.02, "PBEsol": 8.81, "RPBE": 7.87, "optB86b-vdW": 8.72}, "Mo-rich": {"r²SCAN": 7.99, "PBEsol": 7.6, "RPBE": 7.43, "optB86b-vdW": 7.54}, "N-rich": {"r²SCAN": 9.02, "PBEsol": 8.67, "RPBE": 7.87, "optB86b-vdW": 8.61}}, "agreement": "r²SCAN, PBEsol, RPBE and optB86b-vdW put its value against pure N from 7.87 to 9.02 eV, a spread of 13% of r²SCAN's value.", "in r²SCAN": {"guest's nearest atoms' distances, Å": {"Mo": [2.44, 2.45, 2.46, 2.47, 2.49, 2.49], "N": [2.88, 2.89, 2.9, 2.93, 2.96, 3.01, 3.05, 3.12]}, "guest's Bader charge, e": -0.29, "guest's Bader volume, Å³": 16.5, "guest's moment, μB": 0.0, "relaxation volume, Å³": 20.6, "those distances in the perfect crystal, Å": {"Mo": [2.15, 2.18, 2.18, 2.18, 2.18, 2.22]}, "guest's distance from the site, Å": 0.08, "largest move of a host atom, Å": 0.33, "strain energy of the fixed cell, eV": 0.49, "atoms around the guest (x y z from it, Å)": "Mo -1.35 1.69 -1.13; Mo -1.33 -1.70 -1.15; Mo -1.32 -0.04 2.07; Mo 1.72 -0.11 1.78; Mo 1.69 -1.65 -0.79; Mo 1.68 1.65 -0.82; N 0.06 -2.88 0.00; N 0.06 2.89 -0.01; N 0.21 1.41 2.53; N 0.23 1.46 -2.53; N 0.21 -1.45 2.57; N 0.20 -1.51 -2.59; N -2.56 1.45 0.82; N -2.62 -1.46 0.86; N -2.72 -0.02 -1.76; N 2.87 -0.02 -1.72; N 3.06 1.40 0.81; Mo -1.23 0.02 -3.26"}}, "added, as an interstitial": {"solution energy, eV": {"r²SCAN": 10.9, "PBEsol": 10.6, "RPBE": 10.07, "optB86b-vdW": 10.5}, "agreement": "r²SCAN, PBEsol, RPBE and optB86b-vdW put it from 10.07 to 10.90 eV, a spread of 8% of r²SCAN's value.", "in r²SCAN": {"form": "The guest is on a site of N, 0.15 Å from its centre. Empty or shared site: N (2.7 Å from the guest). An atom of N (2.8 Å from the guest) lies off the sites, 1.34 Å from an atom of N. An atom of N (2.9 Å from the guest) lies off the sites, 1.34 Å from an atom of N.", "guest's nearest atoms' distances, Å": {"Mo": [2.46, 2.46, 2.48, 2.49, 2.5, 2.51], "N": [2.81, 2.84, 2.88, 2.89, 2.9, 3.03, 3.05, 3.06, 3.17]}, "guest's Bader charge, e": -0.28, "guest's Bader volume, Å³": 16.6, "guest's moment, μB": 0.0, "relaxation volume, Å³": 30.6, "atoms around the guest (x y z from it, Å)": "Mo -1.39 -1.60 1.24; Mo 1.81 0.30 -1.64; Mo -1.53 0.23 -1.94; Mo -1.37 1.70 1.20; Mo 1.63 -1.62 0.99; Mo 1.65 1.67 0.90; N -0.46 -1.38 -2.40; N 0.06 -2.83 0.13; N 0.19 1.43 -2.49; N 0.02 2.89 0.10; N 0.88 -1.38 -2.39; N 0.19 1.54 2.60; N 0.16 -1.43 2.68; N -2.62 -1.40 -0.69; N -2.69 1.51 -0.70; N -2.75 0.06 1.84; N 3.03 -1.35 -0.65; N 2.86 0.08 1.84", "strain energy of the fixed cell, eV": 1.07}}}, "compared": {"Mo-rich": {"lowest of these sites": {"r²SCAN": "Mo site", "PBEsol": "Mo site", "RPBE": "Mo site", "optB86b-vdW": "Mo site"}, "each route's highest saddle over the guest on its lowest site, or in a pair with a vacancy where that lies lower, eV": {"as an interstitial": {"r²SCAN": 9.14, "PBEsol": 9.14, "RPBE": 8.94, "optB86b-vdW": 8.84}, "by Mo vacancies": {"r²SCAN": 2.72, "PBEsol": 3.2, "RPBE": 2.82, "optB86b-vdW": 3.01}}, "such a pair's depth under the lowest site, with its vacancy paid for and with no clusters, eV": {"on Mo sites": {"r²SCAN": 0.17, "PBEsol": -0.03, "RPBE": 0.54, "optB86b-vdW": -0.01}}, "lowest of these routes": {"r²SCAN": "by Mo vacancies", "PBEsol": "by Mo vacancies", "RPBE": "by Mo vacancies", "optB86b-vdW": "by Mo vacancies"}}, "N-rich": {"lowest of these sites": {"r²SCAN": "Mo site", "PBEsol": "Mo site", "RPBE": "Mo site", "optB86b-vdW": "Mo site"}, "each route's highest saddle over the guest on its lowest site, or in a pair with a vacancy where that lies lower, eV": {"as an interstitial": {"r²SCAN": 11.19, "PBEsol": 11.25, "RPBE": 9.81, "optB86b-vdW": 10.99}, "by Mo vacancies": {"r²SCAN": 2.72, "PBEsol": 3.17, "RPBE": 2.82, "optB86b-vdW": 3.01}}, "such a pair's depth under the lowest site, with its vacancy paid for and with no clusters, eV": {"on Mo sites": {"r²SCAN": 1.2, "PBEsol": 1.04, "RPBE": 0.98, "optB86b-vdW": 1.07}}, "lowest of these routes": {"r²SCAN": "by Mo vacancies", "PBEsol": "by Mo vacancies", "RPBE": "by Mo vacancies", "optB86b-vdW": "by Mo vacancies"}}}, "notes_on_the_results": {"doubts": ["With the quicker settings the perfect supercell distorts by itself, and gains 0.07 eV. Its defects may distort it differently, so their energies are uncertain by about that much.", "The route as an interstitial has doubts, which its own record lists.", "The route by Mo vacancies has doubts, which its own record lists."]}, "run_times": ["r²SCAN relaxation of the perfect supercell, in our DFT code (96 atoms): 48 s on 16 vCPUs (AMD EPYC).", "r²SCAN single points at the full cutoff, on the fine mesh with a search for lower electronic states, and on the coarse mesh, in our DFT code (96 atoms): 607 s on 16 vCPUs (AMD EPYC).", "single points in PBEsol, RPBE, optB86b-vdW, in our DFT code (96 atoms): 63 s on 8 vCPUs (AMD EPYC).", "relaxations of a reference crystal or molecule in each functional, in our DFT code, 8 runs (1 to 8 atoms): 6 to 66 s each on 8 vCPUs (AMD EPYC).", "a search for single sites' forms with the learned potential PET-OMat-S 1.0, which only proposes structures, 2 runs (96 atoms): 36 to 40 s each on 4 vCPUs (Intel Xeon).", "r²SCAN relaxations of one site, in our DFT code, 2 runs (96 atoms): 88 to 138 s each on 8 vCPUs (AMD EPYC 9755).", "r²SCAN single points at the full cutoff, on the fine mesh with a search for lower electronic states, and on the coarse mesh, in our DFT code, 8 runs (96 to 97 atoms): 32 to 40 s each on one H100.", "single points in PBEsol, RPBE, optB86b-vdW, in our DFT code, 3 runs (96 to 97 atoms): 9 to 26 s each on one H100.", "a search for forms and paths with the learned potential PET-OMat-S 1.0, which only proposes structures (97 atoms): 2,288 s on 8 vCPUs (AMD EPYC).", "a stretch of the search for the lowest path, which is many r²SCAN relaxations and elastic bands, in our DFT code, 2 runs (97 atoms): 429 to 826 s each on one H100.", "a search for forms and paths with the learned potential PET-MAD-S 1.6, which only proposes structures (97 atoms): 6,265 s on 8 vCPUs (AMD EPYC)."]}